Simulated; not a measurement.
{"property": "core-level binding energies and their shifts (XPS)", "surface": "amorphous Si₃N₄ with 4.3 NH₂ and 4.3 NH per nm²", "species": "SiMe2(NMe2)2 (bis(dimethylamino)dimethylsilane), adsorbed whole. No atom of it is within bonding distance of the surface. It accepts 1 hydrogen bond.", "structure_from": "r²SCAN+rVV10 in our DFT code relaxed it, after a search with a learned potential. It's the lowest structure found in which the adsorbate stays whole, and its reactions, which may lead lower, weren't searched for. In that functional it lies at -0.75 eV from the clean slab and the free adsorbate.", "slab": "The slab was cut from a glass that learned NEP potentials quenched from the melt, and that r²SCAN+rVV10 relaxed to zero stress. Its lower part is held, and the cut bonds there are capped with H. The learned PET-MAD-S 1.6 annealed both the glass and the slab's top, and r²SCAN+rVV10 then chose among several forms. Here its cell has 32 Si, 48 N, 46 H and 6 C in all, on 1.16 nm², which makes 0.86 of the added species per nm². This is one patch of 1.2 nm² of one glass, whose sites differ from each other and from other patches'. Its top has tetrahedra that share an edge, which may be unusually reactive. The clean face is metastable, as a rearranged form of a slab of 105 atoms lies about 2.9 eV lower in r²SCAN+rVV10.", "definition": "A binding energy is the energy that takes one electron out of that atom's core shell, with the other electrons relaxed and the nuclei held, as in the main line of an X-ray photoelectron spectrum (XPS). It counts from the clean face's vacuum level, with the substrate's own lines held where they are on the clean face, as spectra are aligned in practice. A measured spectrum counts from the sample's Fermi level, and so lies several eV lower, so it's the distances between the lines here, the substrate's included, that compare with one. A shift is this line less the other, so that a positive one is a higher binding energy. Its initial-state part is the change in the depth of the shell's Kohn–Sham level without a hole, and its final-state part is the rest, which is negative where the hole is better screened. Satellites, multiplets and vibrations are left out.", "method": "Plane-wave PAW DFT in VASP 6.6.1, in r²SCAN, HSE06 and PBEsol, all on that one structure, with a cutoff of 450 eV, real-space projectors, Gaussian smearing of 0.05 eV, the Γ point, and the Coulomb kernel cut off across the vacuum. The PAW files are Si_GW, N_GW, H and C. Each energy is the difference of two self-consistent total energies, with and without the hole (ΔSCF). The hole is spherical and has no spin, and the rest of the core is frozen. The runs have no spin. The electron leaves the slab. Our own classical correction turns the thin slab, with a hole in every cell, into a thick solid with one hole. It treats the hole as a charge in a layered dielectric (after Komsa and Pasquarello, Phys. Rev. Lett. 110, 095505, 2013), whose permittivity is the slab's own answer to a field in r²SCAN. With a hole the bands' fillings are held, with few or no empty bands, so VASP's warnings of too few bands and of their order are expected. The energy is minimised until a step gains under 3 meV, or for at most 16 steps (twice, if those still gain over 30), in PBEsol from the ground state's orbitals, and then in each other functional from the last one's. That aims at the state which grows out of the ground state, though where the hole pulls an empty level down, electrons can drift into it. Charges are Bader's, from critic2, and count the hole's own. They're only a rough guide to a shift, since a hole makes its atom's basin swell, and the border between two atoms of one element moves easily. So a species' gain of Bader electrons overstates what the hole draws from the slab, most of all where its atom is bonded to the surface. A bond here is a distance within about 0.4 Å of the sum of two covalent radii.", "scale": "The calculation gives only differences, so each functional is made to match one measured line of each element, which no shift depends on: Si 2p3/2 at 107.1 eV in SiH4 gas (our estimate from the 107.3 eV that Ozaki et al., 2016 give for Si 2p, which we take for the doublet's centre); N 1s at 405.52 eV in NH3 gas (as given by Jana and Herbert, 2023); C 1s at 290.84 eV in CH4 gas (as given by Wang and Chong, 2025).", "known_errors": "Our lab check was on OH, water and small molecules on oxides, half of them on TiO₂. r²SCAN missed 14 measured shifts between two lines of one element in one sample by 0.30 eV on average, or 11% of their mean size (HSE06 by 0.31 eV and PBEsol by 0.29 eV), and by 1.1 at most, and had the right sign in 14 of the 14 of 0.2 eV or more. It missed 4 distances between lines of unlike elements by 0.34 eV on average, or 0.16% (HSE06 by 0.26 eV and PBEsol by 0.53 eV), and by 0.5 at most. That met our own marks. It had no case like this one, with such a species on this sort of substrate, so these values' errors may be larger. On the molecules by which we chose the PAW files, r²SCAN's shifts differed on average from those of all-electron PySCF, whose whole core relaxes, by 0.18 eV for Si (7%; 6 molecules; 0.11 eV in the final-state part alone), 0.04 eV for N (1%; 8 molecules; 0.02 eV in the final-state part alone) and 0.05 eV for C (1%; 10 molecules; 0.03 eV in the final-state part alone). In tests on a few insulators and semiconductors, a line moved by 0.03 eV on average and 0.16 at most with the holes twice as far apart, at the same coverage (21 holes, in PBEsol); by 0.03 eV on average and 0.10 at most with a thicker slab (9 holes, in PBEsol); by 0.01 eV on average and 0.08 at most with a finer k-mesh (15 holes, in PBEsol); by 0.03 eV on average and 0.13 at most with a cutoff of 600 eV and exact projectors (9 holes, in r²SCAN). Between our thin slabs of one compound, the distance of the substrate's own lines from each other varies by up to about 0.4 eV (0.7 in SrTiO₃). No shift of a surface species from a free molecule was checked against measurements, and such a one also has the error of the face's vacuum level. The lines are for this coverage, and include the field of the species in the other cells. In three PBEsol tests outside metals, a quarter of the coverage moved a line by 0.14 to 0.37 eV, or 14 to 27% of the species' change to the vacuum level. A line also depends on its structure: bonds 0.02 Å shorter moved one molecule's Hf 4f by 0.22 eV.", "substrate": {"about": "Its own lines are of a hole on one atom near the clean slab's middle, which is only 5 Å under its outermost atoms, moved by their initial-state shifts to the mean of that element's atoms there.", "binding_energy_eV": {"Si 2p3/2": {"r²SCAN": 105.23, "HSE06": 105.27, "PBEsol": 105.11}, "N 1s": {"r²SCAN": 401.02, "HSE06": 401.07, "PBEsol": 401.17}}, "standard_deviation_of_those_atoms'_levels_in_r²SCAN_eV": {"Si": 0.29, "N": 0.36}, "electronic_permittivity_in_the_slab's_middle_in_r²SCAN": 4.1, "change_of_the_vacuum_level_from_the_clean_face's_in_r²SCAN_eV": -0.14}, "lines": [{"line": "Si 2p3/2", "atom": "Si1", "which_is": "Si in SiMe2(NMe2)2 (which has no bond to the surface), bonded to 2 N and 2 C", "atoms_like_it_with_itself": 1, "bond_lengths_ang": {"N": [1.72, 1.76], "C": [1.86, 1.87]}, "height_over_the_clean_face's_outermost_heavy_atom_ang": 2.2, "binding_energy_eV": {"r²SCAN": 105.37, "HSE06": 105.39, "PBEsol": 105.29}, "shifts": [{"from": "the substrate's own line", "eV": {"r²SCAN": 0.13, "HSE06": 0.13, "PBEsol": 0.18}, "initial-state_part_in_r²SCAN_eV": -0.39, "final-state_part_in_r²SCAN_eV": 0.52}, {"from": "free SiMe2(NMe2)2's Si bonded to 2 N and 2 C", "eV": {"r²SCAN": -0.57, "HSE06": -0.58, "PBEsol": -0.62}, "initial-state_part_in_r²SCAN_eV": 0.26, "final-state_part_in_r²SCAN_eV": -0.83}], "in_r²SCAN": {"bader_charge_without_and_with_the_hole_e": [2.93, 2.41], "species'_gain_of_bader_electrons_with_the_hole": 0.06, "correction_for_the_hole's_images_already_included_eV": 2.99}}, {"line": "N 1s", "atom": "N2", "which_is": "N in SiMe2(NMe2)2 (which has no bond to the surface), bonded to 2 C and Si", "atoms_like_it_with_itself": 2, "bond_lengths_ang": {"C": [1.45, 1.45], "Si": [1.72]}, "height_over_the_clean_face's_outermost_heavy_atom_ang": 2.0, "binding_energy_eV": {"r²SCAN": 403.05, "HSE06": 403.08, "PBEsol": 403.15}, "shifts": [{"from": "the substrate's own line", "eV": {"r²SCAN": 2.03, "HSE06": 2.01, "PBEsol": 1.99}, "initial-state_part_in_r²SCAN_eV": 1.25, "final-state_part_in_r²SCAN_eV": 0.78}, {"from": "free SiMe2(NMe2)2's N bonded to 2 C and Si", "eV": {"r²SCAN": -0.61, "HSE06": -0.6, "PBEsol": -0.66}, "initial-state_part_in_r²SCAN_eV": 0.25, "final-state_part_in_r²SCAN_eV": -0.86}], "in_r²SCAN": {"bader_charge_without_and_with_the_hole_e": [-1.56, -1.34], "species'_gain_of_bader_electrons_with_the_hole": 0.05, "correction_for_the_hole's_images_already_included_eV": 2.96}}, {"line": "C 1s", "atom": "C3", "which_is": "C in SiMe2(NMe2)2 (which has no bond to the surface), bonded to 3 H and N", "atoms_like_it_with_itself": 4, "bond_lengths_ang": {"H": [1.09, 1.1, 1.1], "N": [1.46]}, "height_over_the_clean_face's_outermost_heavy_atom_ang": 1.3, "binding_energy_eV": {"r²SCAN": 290.03, "HSE06": 290.06, "PBEsol": 289.97}, "shifts": [{"from": "free SiMe2(NMe2)2's C bonded to 3 H and N", "eV": {"r²SCAN": -1.01, "HSE06": -0.99, "PBEsol": -1.05}, "initial-state_part_in_r²SCAN_eV": 0.09, "final-state_part_in_r²SCAN_eV": -1.1}], "in_r²SCAN": {"bader_charge_without_and_with_the_hole_e": [0.32, -0.78], "species'_gain_of_bader_electrons_with_the_hole": 0.08, "range_of_the_like_atoms'_initial-state_shifts_from_this_one_eV": [-0.12, 0.19], "correction_for_the_hole's_images_already_included_eV": 2.84}}, {"line": "C 1s", "atom": "C4", "which_is": "C in SiMe2(NMe2)2 (which has no bond to the surface), bonded to 3 H and Si", "atoms_like_it_with_itself": 2, "bond_lengths_ang": {"H": [1.09, 1.09, 1.09], "Si": [1.87]}, "height_over_the_clean_face's_outermost_heavy_atom_ang": 4.0, "binding_energy_eV": {"r²SCAN": 289.01, "HSE06": 289.04, "PBEsol": 289.02}, "shifts": [{"from": "free SiMe2(NMe2)2's C bonded to 3 H and Si", "eV": {"r²SCAN": -0.57, "HSE06": -0.56, "PBEsol": -0.61}, "initial-state_part_in_r²SCAN_eV": 0.16, "final-state_part_in_r²SCAN_eV": -0.73}], "in_r²SCAN": {"bader_charge_without_and_with_the_hole_e": [-0.76, -1.39], "species'_gain_of_bader_electrons_with_the_hole": 0.06, "correction_for_the_hole's_images_already_included_eV": 3.19}}], "agreement_of_the_functionals": {"shifts_whose_sign_they_agree_on": 6, "shifts_whose_sign_they_disagree_on": 0, "their_mean_span": "0.05 eV, or 6% of the shifts' mean size"}, "clean_face's_top_atoms'_binding_energies_in_r²SCAN_eV": ["N bonded to 2 H and Si, 1.0 Å deep: 402.50", "Si bonded to 4 N, 2.6 Å deep: 105.38", "N bonded to H and 2 Si, 2.2 Å deep: 401.38", "N bonded to 3 Si, 3.2 Å deep: 400.43", "N bonded to 3 Si, 3.0 Å deep: 401.13"], "structure": {"about": "In Å, with z along the outward normal. The atoms with lines are numbered, and the rest of the species and the slab's nearest atoms follow.", "cell_ang": [[10.728, 0.0, 0.0], [0.593, 10.854, 0.0], [0.0, 0.0, 24.0]], "atoms": ["Si1 0.00 0.00 0.00", "N2 -0.90 -1.45 -0.19", "C3 2.31 1.16 -0.93", "C4 0.33 0.28 1.82", "H 0.84 1.23 1.97", "H -0.60 0.32 2.39", "H 0.96 -0.49 2.27", "C -0.97 1.43 -0.70", "H -1.98 1.41 -0.30", "H -1.05 1.40 -1.79", "H -0.51 2.38 -0.43", "C -1.98 -1.63 -1.15", "C -0.66 -2.65 0.58", "H -2.90 -1.93 -0.63", "H -2.19 -0.70 -1.68", "H -1.75 -2.40 -1.89", "H 0.11 -2.49 1.33", "H -0.34 -3.49 -0.05", "H -1.57 -2.97 1.11", "C 2.44 -1.17 -0.45", "N 1.54 -0.08 -0.84", "H 1.88 -2.11 -0.36", "H 2.95 -0.97 0.50", "H 3.21 -1.31 -1.22", "H 1.68 1.98 -1.28", "H 3.12 1.03 -1.66", "H 2.76 1.45 0.03", "H 0.95 -1.70 -2.38", "H 1.62 0.66 -3.33", "H 2.94 3.33 -2.62", "H -0.69 -0.90 -3.47", "H -5.54 2.13 -1.83", "H -0.28 3.74 -2.72", "H -5.21 -1.86 -2.42", "H -4.01 2.64 -1.55", "H 0.76 -3.34 -2.50", "N 0.62 3.68 -3.17", "N -3.23 0.83 -3.72", "N 0.83 -2.48 -3.01", "N 1.79 1.25 -4.14", "N -5.32 -1.18 -3.16", "H 1.27 4.39 -2.90", "N -0.89 -0.71 -4.44", "N -0.85 2.13 -4.81", "Si -4.04 -0.63 -4.20", "Si -1.80 0.71 -4.79", "N 3.42 4.07 -3.13", "N -4.79 2.70 -2.20", "N -3.14 -2.00 -4.89", "Si 0.86 2.63 -4.50", "N 2.76 -1.13 -4.66"]}, "run_times": ["the ground state of a slab in VASP, in PBEsol and then r²SCAN and then HSE06, with its answer to a field (132 atoms): 615 s on 16 vCPUs (Intel Xeon).", "a core hole of a slab in VASP, in PBEsol and then r²SCAN and then HSE06, 4 runs (132 atoms): 375 to 591 s each on 16 vCPUs (AMD EPYC, Intel Xeon)."]}